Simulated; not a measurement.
{"formula": "Cs4Ru2OCl10", "space_group": "Pbca", "property": "relaxed structure and formation energy", "method": {"name": "r²SCAN+rVV10", "program": "dft"}, "notes": ["The hull is built from a list of measured and predicted phases of these elements, in the same method. Most of those were relaxed by a learned potential and then loosely by DFT, which in a few left the potential's cell as it was.", "In our tests the cohesive energies of 22 transition metals missed by 0.4 eV per atom on average, and a compound carries its elements' errors in proportion.", "A label such as Cs1 counts that element's sites, in the structure's order.", "The formation energy is relative to bcc Cs, hcp Ru, O₂ molecules and Cl₂ molecules.", "Our list of phases has no other structure of this formula, so none was compared."], "caution": "Some of these results are doubtful; see the notes after them.", "structure": {"cell": {"a": 11.454, "b": 13.817, "c": 12.507}, "sites": [["Cs", "8c", 0.0197, 0.1455, 0.2766], ["Cs", "8c", 0.2122, 0.6378, 0.8966], ["Ru", "8c", 0.0909, 0.5916, 0.5557], ["O", "4a", 0, 0, 0], ["Cl", "8c", 0.0179, 0.0965, 0.7817], ["Cl", "8c", 0.0281, 0.2187, 0.0128], ["Cl", "8c", 0.2086, 0.7146, 0.6297], ["Cl", "8c", 0.2101, 0.6033, 0.4006], ["Cl", "8c", 0.2251, 0.0185, 0.1338]], "relaxed_in": "r²SCAN+rVV10", "before_relaxation": {"source": "a measured one from the Crystallography Open Database", "space_group": "Pbca", "cell": {"a": 11.752, "b": 13.923, "c": 12.501}, "sites": [["Cs", "8c", 0.0222, 0.1377, 0.2863], ["Cs", "8c", 0.2086, 0.6353, 0.8939], ["Ru", "8c", 0.0854, 0.5951, 0.5534], ["O", "4a", 0, 0, 0], ["Cl", "8c", 0.0198, 0.1019, 0.7855], ["Cl", "8c", 0.0331, 0.2162, 0.0187], ["Cl", "8c", 0.1983, 0.7174, 0.6247], ["Cl", "8c", 0.2002, 0.6039, 0.3985], ["Cl", "8c", 0.2168, 0.0112, 0.1334]]}}, "values": {"formation_energy_eV_per_atom": -1.641, "energy_above_hull_meV_per_atom": 28, "cohesive_energy_eV_per_atom": 3.55, "band_gap_eV": 0.84, "gap_is_direct": true, "least_direct_gap_eV": 0.84, "density_g_per_cm3": 3.71, "volume_Å3_per_atom": 29.11, "magnetic_order": "none", "dimensions_of_bonding": 3, "is_polar": false, "nearest_neighbours_Å": {"Ru–O": 1.78, "Ru–Cl": 2.36, "Cs–Cl": 3.44}, "neighbours": {"Cs1": "10 Cl at 3.44 to 4.10 Å", "Cs2": "10 Cl at 3.45 to 3.94 Å", "Ru": "1 O at 1.78 Å and 5 Cl at 2.36 to 2.39 Å [RuOCl₅ octahedron, angles 86 to 95°]", "O": "2 Ru at 1.78 Å (180° apart)", "Cl1, Cl2 and Cl4": "1 Ru at 2.38 to 2.39 Å and 4 Cs at 3.45 to 3.58 Å", "Cl3": "1 Ru at 2.36 Å and 4 Cs (3 at 3.46 to 3.56 and 1 at 4.10 Å)", "Cl5": "1 Ru at 2.37 Å and 4 Cs (2 at 3.44 to 3.47 and 2 at 3.94 to 3.97 Å)"}, "shortest_distances_of_other_pairs_Å": {"Ru–Ru": 3.56, "Cs–O": 4.01}, "lowest_mixture_of_other_formulas": [{"formula": "Cs2RuCl6", "space_group": "Fm-3m", "share_of_atoms": 0.794, "formation_energy_eV_per_atom": -1.617, "structure_is_by_analogy": true}, {"formula": "CsCl", "space_group": "Pm-3m", "share_of_atoms": 0.118, "formation_energy_eV_per_atom": -2.341, "structure_is_from": "the Materials Project"}, {"formula": "RuO2", "space_group": "P4_2/mnm", "share_of_atoms": 0.088, "formation_energy_eV_per_atom": -1.236, "structure_is_from": "the Materials Project"}], "energy_above_that_mixture_meV_per_atom": 28}, "measured": ["Measured at 293 K: a = 11.752 Å, b = 13.923 Å and c = 12.501 Å (Zeitschrift für Kristallographie - New Crystal Structures, 1999; COD 8101550). The relaxed volume is 3.2% smaller. In the measured cell, the relaxed fractional coordinates put every atom within 0.17 Å of its measured place.", "Measured: volume 30.08 Å³/atom (293 K, diffraction)."], "notes_on_the_results": {"notes": ["DFT reaches this structure both by itself and after a learned potential has taken the relaxation's first steps. No distortion of lower symmetry was looked for, except any that an order of spins or orbitals brings, so the crystal may be unstable against one.", "Through its 1 O and 5 Cl, Ru shares a corner with 1 Ru (Ru–O–Ru 180°). That count leaves out Cs.", "The relaxed crystal is itself among the listed phases, one from the Materials Project, and the Materials Project or the COD lists a sample in its space group.", "No moments survive from a start with parallel spins.", "The band gap is direct, at Γ.", "At its size, the gap in r²SCAN+rVV10 is typically 20 to 40% too narrow, by our tests, and can be under half the real one."], "on_the_method": {"known_error": "On compounds with a large volume per atom in our tests, it missed measured formation enthalpies by 0.06 eV per atom and volumes by 1.7% on average. Its competing phases and elements may have used any of our builds. Put on one zero, their energies agreed within 0.13 meV per atom in nine of ten, but about one magnetic run in fifty ended in another state."}}, "run_times": {"relaxation_and_ground_state": ["The learned potential PET-MAD, first guess at the structure, which DFT may not use (68 atoms): 21 s on 4 vCPUs (AMD EPYC).", "r²SCAN+rVV10 single point, 5 runs (68 atoms): from 25 s (32 k-points) to 74 s (4 k-points, spin-polarised) on 16 vCPUs, summing to 4.0 min.", "r²SCAN+rVV10 relaxation, 2 runs (68 atoms): 49 s (4 k-points, 5 steps) and 51 s (3×3×3 k-mesh, 6 steps) on 16 vCPUs.", "r²SCAN+rVV10 single point with band energies, 2 runs (68 atoms, 24 k-points): 37 s (bands at 9 k-points) and 3.6 min (bands at 47 k-points) on 16 vCPUs.", "Together these used 2.7 vCPU-hours."]}}